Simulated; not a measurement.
{"material": "amorphous SiO₂/largely crystalline HfO₂ with an oxide layer of 75% W and 25% Sr", "family": "dipole layers between amorphous silica and largely crystalline hafnia", "design": {"dopant": "W", "codopant": "Sr", "share": 25}, "added_cations_1e14_per_cm2": {"Sr": 1.81, "W": 5.44}, "method": "Learned potentials made this structure. NEP89 quenched the two films, and PET-MAD relaxed them, and then, with every mass set to 25 u, melted the middle of the stack at 5000 K, held it at 3200 K for 4.5 ps, cooled it to 1400 K in 9 ps and then to 100 K, and relaxed it. r²SCAN at 500 eV (PAW, Γ point, dipole correction) then relaxed it for up to 12 steps, towards 0.12 eV/Å. Atoms tagged 0 stayed where the potentials put them, and those tagged 2 moved as one body. The undoped stacks' and crystalline oxides' values were calculated beforehand in the DFT code, with the same PAW files. A threshold shift is the vacuum step of a blank, which is the same stack with a layer of HfO₂, less this stack's.", "check_against_measurements": "This method missed its check: for six elements, differences between mean shifts were 0.32 V off, where 0.25 was allowed and predicting no change gives 0.44. That supports a large change's direction, and not its size. The other quantities are unchecked. Measured with Sr alone, in other stacks: the most negative of five caps of unknown dose (Kirsch et al., Applied Physics Letters, 2008), whose shifts were 0.25 to 0.6 V in size (Sivasubramani et al., VLSI Symposium 2007). No measured shift was compared for W.", "limits": "There is no silicon channel, gate metal or fixed charge, and the layer was put at the interface by hand. The potentials have no explicit long-range electrostatics. PET-MAD's energies favour large dipoles more than r²SCAN's do, so it probably exaggerates differences between layers. The slab's free faces can set its gap. The melt's height is fixed by an assumed volume for each oxide, which the added thickness mostly repeats.", "note": "This is one small glass. Its step scatters from glass to glass by 0.6 to 1.2 V, depending on the layer, so only the mean of many is a prediction. A state's shares are as the DFT code divides it among the atoms, and another division would give other shares.", "zero_of_the_shifts": "The blank only adds HfO₂ to HfO₂, which should shift nothing, yet its vacuum step lies 0.26 ± 0.05 V from that of the stack with no layer, for an unknown cause. So the zero of these shifts is unsure by about that much, and those from the blank were mostly more negative than the measured ones.", "threshold_shift_of_all_cells_V": {"mean": -0.501, "standard_error": 0.077, "cells": 128, "mean_from_the_stack_with_no_layer": -0.236}, "r2SCAN": {"vacuum_step_hafnia_less_silica_eV": -1.017, "slab_gap_eV": 3.154, "highest_filled_state_shares": {"O": 0.96, "Si": 0.0, "Hf": 0.03, "Sr": 0.0, "W": 0.0}, "lowest_empty_state_shares": {"O": 0.38, "Si": 0.02, "Hf": 0.01, "Sr": 0.0, "W": 0.59}, "threshold_shift_V": -0.379, "largest_force_left_eV_per_angstrom": 1.829, "dopants": {"Sr": {"effective_coordination_number": 4.99, "oxygen_bond_angstrom": 2.498, "share_of_its_oxygens_on_Si": 0.25, "share_of_its_oxygens_on_Hf": 0.33}, "W": {"effective_coordination_number": 4.63, "oxygen_bond_angstrom": 1.842, "share_of_its_oxygens_on_Si": 0.27, "share_of_its_oxygens_on_Hf": 0.35}}, "Si_O_Si_bridges": 43, "oxygens_on_one_Si": 10, "O_O_bonds": 0}, "structure_from_the_learned_potentials": {"cell_angstrom": [10.5, 10.5, 30.0], "elements": "O O Si O Si O O O O O Si Si O O O O O O O Si O O Si O O O O O Si O O O O Si O Si O Si O O Si O O O Si O O O Si O Si Si Si Si Si O O O O O O O O O Si Si Si Si O Si O Si O O O Hf O O O O O O O Hf Hf O O O O O Hf Hf O O O O O O Hf Hf O O Hf O Hf O O Hf Hf O Hf Hf O O Hf O Hf O O Hf O O O O O O Hf O Hf O O Hf O O O Hf O Hf Hf O O Hf Hf O O O O O O O O Sr O O O W W W O O O O W O O W O O W Sr O O", "tags": "1110110010000111110001001100101010111010100110110100000000110000011111112122121211122221112122111121111112211221122212222121222211221112112221121111111111111111111111111111", "positions_angstrom": [[4.171, 3.696, 10.695], [10.319, 4.115, 9.293], [1.941, 0.672, 9.35], [2.556, 7.418, 8.558], [10.39, 2.889, 10.362], [7.413, 1.716, 13.072], [2.048, 0.667, 7.731], [3.734, 3.728, 5.797], [1.548, 9.61, 9.704], [0.396, 8.59, 7.513], [4.088, 7.032, 8.207], [5.14, 9.681, 6.678], [4.251, 5.845, 7.12], [2.657, 2.663, 12.535], [7.265, 6.851, 17.329], [8.957, 0.569, 14.789], [0.173, 7.326, 9.788], [0.326, 3.476, 11.768], [7.866, 5.01, 7.408], [4.957, 4.532, 6.482], [5.914, 10.472, 7.88], [8.302, 10.479, 9.06], [1.022, 4.642, 8.371], [4.654, 8.32, 7.418], [6.647, 1.299, 10.472], [6.393, 8.868, 9.983], [7.579, 8.41, 7.709], [7.849, 2.363, 8.148], [8.277, 2.061, 14.425], [9.134, 9.117, 5.636], [9.607, 2.986, 14.146], [1.551, 3.405, 7.459], [6.995, 4.481, 9.811], [1.189, 8.236, 8.861], [6.725, 9.8, 12.291], [9.817, 6.997, 11.152], [6.604, 6.978, 11.492], [7.139, 3.821, 8.228], [2.764, 5.905, 11.397], [9.204, 5.132, 5.265], [3.548, 5.124, 10.231], [6.347, 9.361, 5.603], [3.873, 10.435, 6.005], [2.341, 4.908, 9.208], [7.142, 8.498, 11.375], [7.524, 7.031, 5.522], [6.479, 4.81, 12.514], [0.759, 1.67, 9.775], [2.306, 0.413, 6.147], [3.212, 1.221, 10.218], [7.704, 5.474, 5.86], [7.001, 9.549, 8.703], [0.225, 5.644, 5.653], [2.143, 3.384, 5.917], [7.676, 8.526, 6.083], [5.615, 3.677, 7.698], [6.231, 4.824, 5.453], [2.024, 1.841, 5.414], [4.583, 6.233, 9.567], [8.944, 2.224, 10.542], [0.423, 7.21, 5.197], [0.58, 5.734, 7.247], [1.295, 9.807, 5.482], [1.266, 4.502, 5.088], [0.193, 8.676, 5.922], [5.636, 5.446, 13.81], [7.187, 5.444, 11.158], [7.954, 1.482, 9.537], [8.8, 5.734, 11.106], [6.426, 0.934, 12.053], [4.905, 1.462, 12.222], [3.724, 2.254, 11.409], [9.203, 6.82, 23.077], [1.936, 0.054, 19.123], [7.453, 9.573, 24.851], [5.706, 8.284, 24.471], [2.016, 6.87, 15.051], [2.208, 4.3, 22.887], [10.391, 0.694, 17.19], [3.957, 1.89, 24.91], [9.246, 5.772, 19.33], [2.173, 5.214, 19.304], [1.821, 2.794, 15.188], [9.209, 3.042, 24.475], [0.455, 0.456, 23.377], [5.711, 4.292, 22.89], [0.459, 1.89, 24.904], [8.35, 8.554, 14.839], [0.447, 0.258, 21.24], [3.989, 2.884, 20.657], [9.204, 8.285, 24.47], [9.201, 9.513, 20.852], [3.95, 9.575, 24.845], [7.454, 7.133, 24.898], [3.988, 4.479, 17.364], [3.969, 10.18, 21.155], [4.02, 5.436, 21.198], [7.45, 5.446, 21.168], [7.455, 5.701, 23.371], [0.39, 1.413, 19.25], [7.445, 0.228, 21.296], [1.447, 4.854, 13.615], [5.819, 9.443, 20.69], [0.628, 2.891, 20.698], [2.103, 9.453, 20.731], [3.952, 7.135, 24.897], [3.955, 4.33, 24.843], [0.671, 6.611, 19.567], [2.333, 3.943, 20.851], [0.451, 9.576, 24.842], [3.953, 5.704, 23.371], [7.506, 1.565, 19.507], [7.41, 2.915, 21.0], [7.459, 1.888, 24.912], [3.956, 0.456, 23.383], [0.457, 4.331, 24.838], [5.686, 3.262, 16.605], [5.709, 9.543, 22.892], [2.206, 6.823, 23.073], [5.709, 3.039, 24.478], [2.208, 1.571, 23.089], [5.379, 7.758, 19.644], [5.705, 6.817, 23.081], [0.28, 8.921, 15.577], [2.202, 9.546, 22.887], [9.207, 4.296, 22.888], [2.208, 3.042, 24.473], [5.708, 1.568, 23.096], [5.66, 3.972, 20.748], [9.156, 0.269, 19.34], [9.206, 1.571, 23.091], [7.457, 0.454, 23.384], [0.446, 5.401, 21.267], [2.644, 9.47, 16.213], [7.7, 8.242, 20.483], [2.204, 8.287, 24.466], [0.216, 8.23, 20.644], [3.958, 6.323, 19.175], [0.454, 5.706, 23.365], [7.46, 4.329, 24.846], [9.199, 9.546, 22.89], [9.235, 4.141, 20.684], [7.291, 6.604, 19.406], [0.456, 7.135, 24.893], [9.185, 2.791, 19.142], [6.052, 0.114, 19.152], [5.554, 4.365, 14.96], [6.392, 6.743, 14.545], [5.75, 5.274, 19.192], [1.838, 2.571, 18.187], [3.461, 7.221, 17.409], [0.221, 9.307, 13.085], [8.803, 8.35, 11.406], [8.286, 9.296, 17.242], [0.334, 6.926, 12.378], [0.965, 2.876, 13.473], [9.515, 10.024, 16.193], [2.03, 7.87, 16.51], [0.728, 1.148, 13.235], [6.257, 2.786, 18.527], [4.132, 2.145, 16.407], [1.406, 4.882, 16.754], [7.019, 7.909, 15.84], [5.763, 9.07, 16.115], [0.734, 7.618, 17.792], [2.467, 3.534, 16.804], [4.128, 5.997, 13.5], [2.395, 8.195, 12.954], [2.319, 6.426, 13.098], [4.1, 0.149, 17.674], [7.342, 2.442, 15.675], [2.586, 7.658, 19.988]]}, "structure_after_r2SCAN": {"cell_angstrom": [10.5, 10.5, 30.0], "elements": "O O Si O Si O O O O O Si Si O O O O O O O Si O O Si O O O O O Si O O O O Si O Si O Si O O Si O O O Si O O O Si O Si Si Si Si Si O O O O O O O O O Si Si Si Si O Si O Si O O O Hf O O O O O O O Hf Hf O O O O O Hf Hf O O O O O O Hf Hf O O Hf O Hf O O Hf Hf O Hf Hf O O Hf O Hf O O Hf O O O O O O Hf O Hf O O Hf O O O Hf O Hf Hf O O Hf Hf O O O O O O O O Sr O O O W W W O O O O W O O W O O W Sr O O", "tags": "1110110010000111110001001100101010111010100110110100000000110000011111112122121211122221112122111121111112211221122212222121222211221112112221121111111111111111111111111111", "positions_angstrom": [[4.244, 3.621, 10.586], [10.331, 4.102, 9.296], [1.964, 0.668, 9.344], [2.556, 7.418, 8.558], [10.384, 2.868, 10.345], [7.417, 1.685, 13.082], [2.048, 0.667, 7.731], [3.734, 3.728, 5.797], [1.548, 9.608, 9.735], [0.396, 8.59, 7.513], [4.088, 7.032, 8.207], [5.14, 9.681, 6.678], [4.251, 5.845, 7.12], [2.697, 2.744, 12.467], [7.481, 6.425, 16.969], [9.07, 0.366, 14.542], [0.21, 7.313, 9.788], [0.298, 3.41, 11.779], [7.866, 5.01, 7.408], [4.957, 4.532, 6.482], [5.914, 10.472, 7.88], [8.305, 10.48, 9.042], [1.022, 4.642, 8.371], [4.654, 8.32, 7.418], [6.648, 1.288, 10.474], [6.438, 8.845, 9.987], [7.579, 8.41, 7.709], [7.849, 2.363, 8.148], [8.355, 1.872, 14.416], [9.134, 9.117, 5.636], [9.671, 2.853, 14.142], [1.551, 3.405, 7.459], [7.063, 4.47, 9.781], [1.189, 8.236, 8.861], [6.758, 9.767, 12.269], [9.891, 6.969, 11.186], [6.695, 6.917, 11.45], [7.139, 3.821, 8.228], [2.803, 5.755, 11.369], [9.204, 5.132, 5.265], [3.605, 5.056, 10.173], [6.347, 9.361, 5.603], [3.873, 10.435, 6.005], [2.368, 4.889, 9.173], [7.21, 8.457, 11.374], [7.524, 7.031, 5.522], [6.619, 4.656, 12.414], [0.787, 1.659, 9.791], [2.306, 0.413, 6.147], [3.233, 1.168, 10.225], [7.704, 5.474, 5.86], [7.001, 9.549, 8.703], [0.225, 5.644, 5.653], [2.143, 3.384, 5.917], [7.676, 8.526, 6.083], [5.615, 3.677, 7.698], [6.231, 4.824, 5.453], [2.024, 1.841, 5.414], [4.601, 6.22, 9.55], [8.956, 2.187, 10.529], [0.423, 7.21, 5.197], [0.58, 5.734, 7.247], [1.295, 9.807, 5.482], [1.266, 4.502, 5.088], [0.193, 8.676, 5.922], [5.795, 5.172, 13.748], [7.294, 5.4, 11.13], [7.943, 1.474, 9.53], [8.908, 5.682, 11.121], [6.447, 0.893, 12.058], [4.912, 1.411, 12.215], [3.767, 2.238, 11.387], [9.511, 5.835, 22.577], [2.219, -0.794, 18.691], [7.762, 8.588, 24.35], [6.014, 7.299, 23.97], [2.461, 6.536, 15.075], [2.516, 3.315, 22.387], [10.655, 0.125, 16.798], [4.266, 0.905, 24.409], [9.495, 4.883, 18.813], [2.584, 4.259, 18.865], [1.93, 2.815, 15.211], [9.518, 2.056, 23.975], [0.763, -0.529, 22.876], [6.02, 3.307, 22.39], [0.767, 0.905, 24.404], [8.459, 8.318, 14.43], [0.763, -0.727, 20.784], [4.267, 1.91, 20.162], [9.512, 7.3, 23.969], [9.536, 8.541, 20.356], [4.259, 8.589, 24.345], [7.763, 6.148, 24.397], [3.981, 4.544, 16.852], [4.252, 9.247, 20.65], [4.399, 4.47, 20.648], [7.672, 4.491, 20.616], [7.763, 4.716, 22.87], [0.664, 0.553, 18.852], [7.751, -0.711, 20.815], [1.411, 4.789, 13.638], [6.128, 8.533, 20.222], [0.847, 1.949, 20.364], [2.372, 8.492, 20.248], [4.261, 6.15, 24.396], [4.264, 3.345, 24.342], [0.936, 5.627, 18.856], [2.615, 2.956, 20.364], [0.759, 8.591, 24.341], [4.262, 4.718, 22.87], [7.802, 0.638, 19.107], [7.715, 1.966, 20.599], [7.768, 0.903, 24.411], [4.264, -0.529, 22.882], [0.765, 3.346, 24.338], [5.859, 3.117, 16.622], [6.017, 8.558, 22.392], [2.514, 5.838, 22.572], [6.018, 2.054, 23.977], [2.516, 0.586, 22.588], [5.73, 6.751, 19.378], [6.013, 5.832, 22.58], [0.54, 8.583, 15.033], [2.511, 8.561, 22.387], [9.516, 3.31, 22.387], [2.516, 2.057, 23.973], [6.017, 0.582, 22.595], [5.969, 3.025, 20.163], [9.482, -0.601, 18.932], [9.514, 0.586, 22.591], [7.765, -0.532, 22.884], [0.749, 4.497, 20.698], [2.853, 9.406, 15.962], [8.011, 7.332, 19.992], [2.512, 7.302, 23.966], [0.464, 7.235, 20.041], [4.238, 5.597, 18.728], [0.763, 4.72, 22.865], [7.768, 3.344, 24.345], [9.508, 8.561, 22.39], [9.514, 3.248, 20.211], [7.603, 5.744, 18.894], [0.764, 6.15, 24.392], [9.436, 1.928, 18.686], [6.367, -0.797, 18.699], [5.884, 4.083, 14.886], [6.463, 6.545, 14.363], [6.076, 4.342, 18.406], [2.023, 1.978, 17.988], [3.833, 7.222, 17.354], [0.84, 9.331, 12.593], [8.87, 8.314, 11.377], [8.59, 8.778, 16.846], [0.496, 6.911, 12.339], [0.983, 2.874, 13.448], [9.725, 9.585, 15.698], [2.419, 7.768, 16.382], [0.982, 1.107, 13.32], [6.375, 1.893, 18.352], [4.199, 2.115, 16.498], [1.097, 4.509, 17.042], [7.238, 7.685, 15.61], [5.99, 8.831, 15.918], [1.046, 7.268, 17.49], [2.454, 3.37, 16.845], [4.241, 5.561, 13.416], [2.761, 7.98, 12.985], [2.506, 6.236, 13.109], [4.34, 0.015, 17.627], [7.506, 2.161, 15.753], [2.806, 6.641, 19.649]]}, "run_times": ["melt and quench of 2 cells with the learned potential PET-MAD, 64 runs (172 atoms): 2,326 to 5,954 s each on 4 vCPUs (AMD EPYC, Intel Xeon).", "r²SCAN relaxation, 128 runs (172 atoms): 147 to 1,812 s each on 16 vCPUs (AMD EPYC, Intel Xeon).", "HSE06 single point, 4 runs (172 atoms): 486 to 867 s each on 16 vCPUs (AMD EPYC, Intel Xeon)."]}